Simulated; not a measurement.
{"series": "Ga on C's site in different crystals, at a charge of −1, as a scatterer of heat", "what_changes": "the host, in order of its own conductivity", "about": "These values are gathered from the members' own records, and the series may have further members that aren't given here. A pair of members is compared in the methods that have both. The methods disagree on it if two put it in opposite orders, each by more than any stated margin, and it's otherwise too close to tell if one is within that margin. Signs are counted likewise. A percentage is null where the mean size is within the margin. Agreement between methods doesn't show that they're right.", "quantities": [{"quantity": "the thermal resistivity that 1e20 defects per cm³ add at 300 K, in m K/kW", "methods_and_checks": ["Each value is from VASP's force constants in that method, our T-matrix for one defect, and phono3py's Boltzmann equation, with our own sum over the three lowest branches. HSE06 and PBEsol take part of their force constants from r²SCAN, so the three aren't independent. Scattering by free carriers is left out, and for dopants that give them the measured added resistivity is typically four times r²SCAN's. For other impurities r²SCAN's is typically off by a factor of 1.6, either way. Both missed our pass mark of 1.5. Defects nearly always lower the conductivity, so the tally of signs says little here."], "members": [{"member": "4H-SiC", "note": "It's at 2b (0.3333, 0.6667, 0.4381).", "r²SCAN": 3.68, "HSE06": 3.7, "PBEsol": 4.13}, {"member": "3C-SiC", "r²SCAN": 3.2, "HSE06": 3.27, "PBEsol": 3.68}, {"member": "diamond", "r²SCAN": 1.41, "HSE06": 1.29, "PBEsol": 1.39}], "agreement": {"all methods": {"on_each_member's_sign": {"agree": 3, "disagree": 0}, "on_each_pair's_order": {"agree": 3, "disagree": 0}}, "HSE06 against r²SCAN": {"on_each_member's_sign": {"agree": 3, "disagree": 0}, "on_each_pair's_order": {"agree": 3, "disagree": 0}, "mean_difference": -0.01, "mean_absolute_difference_as_percent_of_the_mean_size": 2.5, "mean_absolute_difference_in_changes_between_members_as_percent_of_their_mean_size": 8.4}, "PBEsol against r²SCAN": {"on_each_member's_sign": {"agree": 3, "disagree": 0}, "on_each_pair's_order": {"agree": 3, "disagree": 0}, "mean_difference": 0.303, "mean_absolute_difference_as_percent_of_the_mean_size": 11.5, "mean_absolute_difference_in_changes_between_members_as_percent_of_their_mean_size": 22.0}}}, {"quantity": "the fall in the conductivity, as a mean over directions, at 300 K with 1e20 defects per cm³, in per cent", "methods_and_checks": ["Each value is from VASP's force constants in that method, our T-matrix for one defect, and phono3py's Boltzmann equation, with our own sum over the three lowest branches. HSE06 and PBEsol take part of their force constants from r²SCAN, so the three aren't independent. Scattering by free carriers is left out, and for dopants that give them the measured added resistivity is typically four times r²SCAN's. For other impurities r²SCAN's is typically off by a factor of 1.6, either way. Both missed our pass mark of 1.5. Defects nearly always lower the conductivity, so the tally of signs says little here."], "members": [{"member": "4H-SiC", "note": "It's at 2b (0.3333, 0.6667, 0.4381).", "r²SCAN": 60.3, "HSE06": 62.7, "PBEsol": 63.2}, {"member": "3C-SiC", "r²SCAN": 60.4, "HSE06": 62.8, "PBEsol": 63.0}, {"member": "diamond", "r²SCAN": 76.1, "HSE06": 76.5, "PBEsol": 75.5}], "agreement": {"margin": 1.0, "all methods": {"on_each_member's_sign": {"agree": 3, "disagree": 0}, "on_each_pair's_order": {"agree": 2, "disagree": 0, "too_close_to_tell": 1}}, "HSE06 against r²SCAN": {"on_each_member's_sign": {"agree": 3, "disagree": 0}, "on_each_pair's_order": {"agree": 2, "disagree": 0, "too_close_to_tell": 1}, "mean_difference": 1.73, "mean_absolute_difference_as_percent_of_the_mean_size": 2.6, "mean_absolute_difference_in_changes_between_members_as_percent_of_their_mean_size": 12.7}, "PBEsol against r²SCAN": {"on_each_member's_sign": {"agree": 3, "disagree": 0}, "on_each_pair's_order": {"agree": 2, "disagree": 0, "too_close_to_tell": 1}, "mean_difference": 1.63, "mean_absolute_difference_as_percent_of_the_mean_size": 3.1, "mean_absolute_difference_in_changes_between_members_as_percent_of_their_mean_size": 22.2}}}, {"quantity": "the guest's mean stiffness against being moved alone, as a change in per cent from that of the atom that it replaces", "methods_and_checks": ["Each value is from VASP's force constants in that method, our T-matrix for one defect, and phono3py's Boltzmann equation, with our own sum over the three lowest branches. HSE06 and PBEsol take part of their force constants from r²SCAN, so the three aren't independent. Scattering by free carriers is left out, and for dopants that give them the measured added resistivity is typically four times r²SCAN's. For other impurities r²SCAN's is typically off by a factor of 1.6, either way. Both missed our pass mark of 1.5."], "members": [{"member": "4H-SiC", "note": "It's at 2b (0.3333, 0.6667, 0.4381).", "r²SCAN": 3.0, "HSE06": -1.0, "PBEsol": -3.0}, {"member": "3C-SiC", "r²SCAN": -1.0, "HSE06": -5.0, "PBEsol": -6.0}, {"member": "diamond", "r²SCAN": -2.0, "HSE06": -6.0, "PBEsol": -3.0}], "agreement": {"margin": 2.0, "all methods": {"on_each_member's_sign": {"agree": 0, "disagree": 1, "too_close_to_tell": 2}, "on_each_pair's_order": {"agree": 1, "disagree": 0, "too_close_to_tell": 2}}, "HSE06 against r²SCAN": {"on_each_member's_sign": {"agree": 0, "disagree": 0, "too_close_to_tell": 3}, "on_each_pair's_order": {"agree": 2, "disagree": 0, "too_close_to_tell": 1}, "mean_difference": -4.0, "mean_absolute_difference_as_percent_of_the_mean_size": null, "mean_absolute_difference_in_changes_between_members_as_percent_of_their_mean_size": 0.0}, "PBEsol against r²SCAN": {"on_each_member's_sign": {"agree": 0, "disagree": 1, "too_close_to_tell": 2}, "on_each_pair's_order": {"agree": 1, "disagree": 0, "too_close_to_tell": 2}, "mean_difference": -4.0, "mean_absolute_difference_as_percent_of_the_mean_size": null, "mean_absolute_difference_in_changes_between_members_as_percent_of_their_mean_size": 100.0}}}]}